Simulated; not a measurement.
{"formula": "Mo3Cr3C", "space_group": "Fd-3m", "property": "orbital make-up of the electronic states", "method": {"name": "r²SCAN, with Löwdin's projections of the states", "program": "our DFT code", "known_error": "In our tests on 61 crystals, our DFT code and VASP agreed within 0.05 eV on a centre and 1 point on a share nine times in ten, but another choice of orbitals often changes a share by 10 to 60% of itself, and typically moves a centre by 0.1 eV, or by 0.3 for an early metal's d and 0.7 for a metal's p."}, "notes": ["Our DFT code projects the states on free atoms' orbitals, made orthogonal by Löwdin's method, and our own script averages over energy, so counts and shares are approximate.", "A shell's centre is the mean energy of the middle 80% of its filled states, over all its element's atoms, and its marks are the means around their 10% and 90% points. Its count includes its share of the bonds, so a formally empty shell has one too.", "Energies are from the Fermi level, and states are counted down to −17 eV. A shell may have gaps between its marks, so its centre is a mean and needn't be a level. Weight in a distant band can pull a mark far out, and the centre too.", "Densities of states are of both spins, and are converged to about 5%, except beside narrow peaks and in dips. Those at the Fermi level are averaged over about 0.1 eV, so beside a steep edge they take in its tail.", "The rest of the states lies in shells that aren't named, such as most elements' outer s, or in no orbital, as between the atoms. Most metals' empty p shells aren't projected on, so their neighbours' counts and shares take in part of that weight.", "The remaining notes are on the crystal's structure and ground state.", "r²SCAN puts the magnetic metals Cr, Fe and Co too low in energy beside many of their compounds, so one that has been made can seem unstable, most of all where that element is among its competing phases.", "r²SCAN can give a metal moments that are too large, or that the real one lacks, and can choose the wrong order."], "values": {"filled_shells": {"Mo 4d": {"electrons_per_atom": 5.1, "centre_eV": -2.89, "lower_mark_eV": -6.0, "upper_mark_eV": -0.6}, "Cr 3d": {"electrons_per_atom": 5.1, "centre_eV": -2.18, "lower_mark_eV": -3.8, "upper_mark_eV": -0.5}, "C 2p": {"electrons_per_atom": 3.2, "centre_eV": -4.99, "lower_mark_eV": -6.5, "upper_mark_eV": -2.2}}, "states_at_the_fermi_level_per_eV_per_atom": 0.81, "mean_states_per_eV_per_atom_in_ranges_from_the_fermi_level": {"−1.5 to 0 eV": 0.88, "−0.3 to 0 eV": 0.82, "0 to 0.3 eV": 0.68, "0 to 1.5 eV": 0.9}, "shares_at_the_fermi_level_percent": {"Cr 3d": 47, "Mo 4d": 45, "C 2p": 2, "the rest": 6}, "states_at_the_fermi_level_per_eV_per_atom_of_its_element": {"Mo 4d": 0.85, "Cr 3d": 0.89, "C 2p": 0.096}}, "structure": {"origin_choice": 2, "cell": {"a": 11.224}, "sites": [["Mo", "48f", 0.432, 0.125, 0.125], ["Cr", "16c", 0, 0, 0], ["Cr", "32e", 0.2074, 0.2074, 0.2074], ["C", "16d", 0.5, 0.5, 0.5]], "relaxed_in": "r²SCAN", "starting_structure": "a calculated one from the Alexandria database"}, "ground_state": {"method": "r²SCAN", "program": "our DFT code", "energy_above_hull_meV_per_atom": 148, "magnetic_order": "ferrimagnetic"}, "notes_on_the_results": {"notes": ["Within 1.5 eV of the Fermi level the density of states, per eV and atom and averaged over about 0.1 eV, is highest (1.15) at +1.00 eV. Within 1.5 eV of the Fermi level it is lowest (0.55) at −0.75 eV."]}, "run_times": {"this_property": ["Our DFT code, r²SCAN single point with density of states (28 atoms, 6×6×6 k-mesh, 10×10×10 k-mesh for the density of states, spin-polarised): 1.9 min on 16 vCPUs (AMD EPYC)."]}}